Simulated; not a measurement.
{"property": "adsorption energy", "adsorbate": "Pt(MeCp)Me3", "adsorbate_name": "trimethyl(methylcyclopentadienyl)platinum", "adsorbate_formula": "C9H16Pt", "surface": "bare rutile TiO₂(110)", "series": ["Adsorption of Pt(MeCp)Me3 on rutile TiO₂(110), changing how the surface is ended"], "definition": "The energy of the slab with one adsorbate, less those of the relaxed clean slab and the free adsorbate, so that a negative one means binding. It has no zero-point, thermal or spin–orbit term.", "method": "Plane-wave PAW DFT, with a dipole correction and Gaussian smearing of 0.01 eV, extrapolated to none. r²SCAN+rVV10 relaxed the slabs at a cutoff of 570 eV with a shifted 2×2 mesh. rev-vdW-DF2, RPBE-D3, HSE06-D3 and ωB97M-V are self-consistent single points on those structures, at 510 eV (570 for ωB97M-V). D3 is the dftd3 library's, with zero damping for RPBE and Becke–Johnson damping for HSE06. The free adsorbate is in a box, at Γ, relaxed from a conformer that the learned potential OrbMol chose. The DFT code's cutoffs are the middle of a smooth edge, and its single points have its search for lower electronic states. The slab's runs have no spin, and that with the adsorbate was tested for a magnetic state.", "slab": "The slab was cut from the bulk crystal, with 3 trilayers, of which the lowest is held. Its back has split water, which stands in for the crystal below. Its cell has 78 O, 12 H and 36 Ti, and one adsorbate on one side, which is 0.87 per nm².", "search": "The learned potential PET-MAD with D3 and another learned potential proposed poses from 240 starts and 48 further moves. DFT took a few steps in 14 trials, and went on to relax 4. The search was for the whole molecule, and didn't look for its reactions, whose products may lie much lower. A further search with PET-MAD, from 80 more starts, let the molecule's ligands slip on its metal, and DFT's trials include its best whole poses. Starts were put in contact, so a barrier may lie between the gas and a structure here.", "known_errors": "Against 25 measured energies of small molecules on bare MgO, TiO₂ and ZnO, r²SCAN+rVV10 passed our check. It missed them by 0.12 eV on average (20% of their mean), always binding too strongly, and changes between like cases by 0.08 eV (23%). The other methods' errors in the energies were 9% in rev-vdW-DF2, 17% in RPBE-D3, 24% in HSE06-D3 and 19% in ωB97M-V. None of those adsorbates had Pt, so this case counts as unchecked. In 76 adsorptions of molecules on silicon and, less often, its oxide and nitride, mostly weak ones, the mean differences from our values corrected to CCSD(T) were 8% (0.05 eV) for r²SCAN+rVV10, 10% for rev-vdW-DF2, 12% for ωB97M-V, 15% for RPBE-D3 and 17% for HSE06-D3. In 70 random cases, two searches that were at least as thorough as this one differed by over 0.05 eV in five (by up to 1.2 eV, or about 50%), and in a sixth only one of them found a minimum with the molecule whole. So a lower structure is missed in a few per cent or more. In 25 cases, 1.3 to 2 times the area moved the energy by 0.02 eV on average (1%), and 0.19 at most. In 27 cases on nine crystalline faces, a slab half as thick again moved it by 0.01 eV on average (1%) and 0.08 at most, but on rutile TiO₂(110) the thickness moved it by up to 0.3 eV (12%).", "notes": ["Binding on this face swings with the number of layers. On the bare slab, split water is bound about 0.1 eV (8%) more strongly than the mean for six and seven layers, and NH₃ within 2% of it. The slab's highest filled level lies in its lower half, about 0.3 eV inside the upper half's gap."], "adsorption_energy_eV": {"r²SCAN+rVV10": -1.18, "rev-vdW-DF2": -0.94, "RPBE-D3": -1.18, "HSE06-D3": -1.43, "ωB97M-V": -1.24}, "agreement": "The 5 functionals agree on the sign. They span 0.49 eV, or 42% of r²SCAN+rVV10's value.", "log10_of_the_desorption_rate_per_s": {"about": "Only an estimate, which takes the binding energy for the barrier. Its prefactor of 1e16 per second is assumed, and could be off by two or three powers of ten. Each 0.1 eV of error in the energy is about another, and r²SCAN+rVV10 mostly binds too strongly, so the true rate is probably higher, and may lie outside the range. A reaction may come first.", "150 °C": {"r²SCAN+rVV10": 2, "range_over_the_functionals": [-1, 5]}, "300 °C": {"r²SCAN+rVV10": 6, "range_over_the_functionals": [3, 8]}}, "in_r²SCAN+rVV10": {"geometry": {"about": "A bond here is a distance within 0.4 Å of the sum of two covalent radii, or 0.3 Å with H, and a partial one within about 0.7 Å.", "binding": "Its H is near enough to the surface's Ti for a long or partial bond.", "bonds_to_the_surface": {"adsorbate H (which had bonds to 1 C) to surface Ti (which had bonds to 5 O)": {"ang": [2.38], "bond_index_ICOBI": [0.03]}}, "height_of_its_lowest_C_over_the_outermost_O_ang": 1.46, "its_most_changed_bonds_free_and_adsorbed_ang": {"Pt–C": [[2.325, 2.292], [2.327, 2.297], [2.328, 2.3], [2.349, 2.332]]}, "largest_move_in_the_slab_but_for_H_ang": {"O": 0.1}, "shortest_distance_to_its_periodic_images_ang": 4.79}, "parts_of_the_energy_eV": {"straining_the_slab": 0.13, "straining_the_adsorbate": 0.08, "between_its_periodic_images_without_the_slab": -0.01, "joining_the_two_in_those_shapes": -1.38}, "rVV10's_term_within_the_whole_eV": -0.62, "bader_charges_e": {"net_on_the_adsorbate's_atoms": 0.09, "at_its_closest_bonds_before_and_after": {"adsorbate H (which had bonds to 1 C)": [-0.02, -0.02], "surface Ti (which had bonds to 5 O)": [2.33, 2.33]}}, "dipole_of_the_free_adsorbate_debye": 1.8, "shift_of_the_vacuum_level_on_adsorption_eV": -0.93, "other_relaxed_structures": [{"binding": "Its C is near enough to the surface's Ti for a long or partial bond.", "closest_bonds": ["adsorbate C (which had bonds to 2 C, 1 H and 1 Pt) to surface Ti (which had bonds to 5 O), 2.79 Å"], "energy_from_the_same_zero_eV": -1.06}, {"binding": "1 of its C is bonded to 1 Ti of the surface.", "closest_bonds": ["adsorbate C (which had bonds to 2 C, 1 H and 1 Pt) to surface Ti (which had bonds to 5 O), 2.65 Å"], "energy_from_the_same_zero_eV": -1.04}], "structure": {"about": "In Å, from the slab's nearest atom, with z along the outward normal.", "cell_ang": [[10.972, 0.0, 0.0], [3.312, 10.46, 0.0], [0.0, 0.0, 31.0]], "adsorbate": ["Pt 1.50 0.43 4.23", "C 1.43 -0.84 6.14", "C 1.62 -1.75 5.05", "C 0.70 -2.84 4.63", "C 2.88 -1.42 4.44", "C 3.46 -0.34 5.17", "C 2.57 0.02 6.22", "H 0.58 -0.84 6.80", "H 0.74 -2.99 3.55", "H -0.33 -2.62 4.92", "H 0.99 -3.78 5.11", "H 3.30 -1.91 3.58", "H 4.40 0.14 4.94", "H 2.73 0.80 6.94", "C 0.03 0.02 2.85", "H 0.45 -0.76 2.21", "H -0.28 0.92 2.32", "H -0.86 -0.38 3.34", "C 2.36 1.69 2.84", "H 2.99 1.05 2.22", "H 3.01 2.43 3.33", "H 1.59 2.25 2.30", "C 0.36 2.09 4.72", "H 0.99 2.82 5.22", "H -0.08 2.55 3.84", "H -0.44 1.77 5.39"], "nearest_atoms_of_the_slab": ["Ti 0.00 0.00 0.00", "Ti 2.38 1.74 0.00", "O 0.46 1.87 0.19", "O 4.29 -0.86 1.39", "O 4.33 1.63 0.22", "O -0.47 -1.89 0.22", "O 1.91 -2.60 1.38", "O -1.89 2.60 1.38", "O 0.48 4.33 1.38", "O 1.92 -0.13 0.22", "O -1.92 0.09 0.27", "O 2.87 3.60 0.27", "O -0.46 -4.36 1.39", "Ti 3.11 -1.75 0.30", "Ti 0.73 -3.50 0.30", "Ti -0.73 3.50 0.30", "Ti 5.50 -0.01 0.32", "Ti -3.10 1.74 0.32", "Ti 1.66 5.22 0.32", "O 4.31 -3.38 0.29", "Ti -2.37 -1.76 -0.06", "Ti 4.77 3.47 -0.06", "O 6.68 0.87 1.39"]}}, "orbital_levels_from_the_vacuum_eV": {"about": "A thin slab's edges differ from a thick crystal's, and may be those of either face. An empty level within 1.2 eV of the vacuum is left out.", "r²SCAN+rVV10": {"clean_slab_over_the_whole_zone": {"highest_filled": -7.53, "lowest_empty": -5.3}, "free_adsorbate": {"highest_filled": -5.28}, "clean_slab_on_the_mesh": {"highest_filled": -7.59, "lowest_empty": -5.22}, "with_the_adsorbate_on_the_mesh": {"highest_filled": -5.38, "lowest_empty": -4.27, "shares_of_those_on_the_adsorbate": [0.97, 0.0]}}, "HSE06": {"clean_slab_over_the_whole_zone": {"highest_filled": -8.26, "lowest_empty": -4.88}, "free_adsorbate": {"highest_filled": -5.83}, "clean_slab_on_the_mesh": {"highest_filled": -8.33, "lowest_empty": -4.82}, "with_the_adsorbate_on_the_mesh": {"highest_filled": -5.87, "lowest_empty": -3.91, "shares_of_those_on_the_adsorbate": [0.98, 0.0]}}}, "runs_below": "They are those on the slab with its adsorbate, and any that ran out of memory. The references' had like inputs, and are left out with their warnings. The first steps were stopped after six on purpose, which the DFT code can call a failure.", "run_times": ["relaxations with a learned potential, and not DFT (152 atoms): 52 s on one shared H100.", "search for poses with the learned potential PET-MAD-S 1.6.0 and D3, 2 runs (152 atoms): 1,276 to 1,905 s each on 16 vCPUs (AMD EPYC, Intel Xeon).", "r²SCAN+rVV10 first steps from several poses in the DFT code, 4 runs (152 atoms): 713 to 1,698 s each on 8 vCPUs (AMD EPYC).", "r²SCAN+rVV10 relaxation, 4 runs (152 atoms): 1,060 to 2,309 s each on 8 vCPUs (AMD EPYC, Intel Xeon).", "r²SCAN+rVV10 single point, 3 runs (152 atoms): 408 to 691 s each on 16 vCPUs (AMD EPYC, Intel Xeon).", "rev-vdW-DF2 and RPBE single points (152 atoms): 160 s on 8 vCPUs (AMD EPYC).", "HSE06 single point (152 atoms): 1,850 s on 16 vCPUs (Intel Xeon).", "run in the DFT code that needed more memory: 3,698 s on 16 vCPUs (Intel Xeon).", "ωB97M-V single point (152 atoms): 4,947 s on 32 vCPUs (Intel Xeon)."]}